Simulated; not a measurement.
{"material": "bilayer BaSnF₄", "family": "bilayers of layered halides, oxides and other crystals", "design": {"layer": "BaSnF4"}, "joint": "bilayer BaSnF₄", "method": "Two layers in vacuum, at 0 K, with their atoms and lattice relaxed in r²SCAN+rVV10 (PAW, 500 eV, and 700 eV for the lattice). They are also pressed up to 1.2 Å closer and relaxed again, and the lower minimum is kept. Stiffnesses are those between the layers' centres of mass, with each plane of atoms free to move as a whole, and that for shear is the mean of two directions. The parted layers keep the joint's lattice. Where a crystal has two unlike gaps that alternate, only one is calculated. Band gaps are found on a k-mesh, where any spin–orbit shift is r²SCAN's, and any shift to HSE06 is interpolated from a mesh that may be coarser. Energies and forces have no spin–orbit coupling or dipole correction. No other stacking, magnetic order or charge-density wave is sought.", "check_against_measurements": {"summary": "The gap was compared with those of 43 bulk crystals (Crystallography Open Database), 36 of them with halogens outermost. On the 40 that gave a value it was 0.02 Å too wide on average, and 0.11 Å off in a change between two of them, against 1.0 Å for predicting none. Only three had gaps under 2 Å, which came out about 0.16 Å too narrow, and without them the error is 0.09 Å against 0.46. All but one had at most 8 atoms in a layer's cell, as only half of the list does. The comparison leaves out hydroxides, which are unchecked, and five layers with pnictogens outermost that had been compared earlier, one of which was 1.1 Å wider than its bulk crystal. The stiffnesses were compared with 13 crystals' each, nearly all from a bulk crystal's elastic constants or vibrations, which needn't be a bilayer's. A change in the shear stiffness was off by a factor of 2.3, against 2.7 for predicting none, and one in the normal stiffness by a factor of 2.6, which is no better than predicting none. Without that same pnictogen the factors are 1.5 and 1.9. The work of separation is unchecked.", "properties": {"gap between the layers": {"bar": "met", "least_change_taken_as_resolved": "0.35 Å"}}, "failed": {"normal stiffness": "an error in a change of 0.96 in the logarithm, against a bar of 0.25 and 0.88 for predicting no change"}}, "start": "The layers began as they lie in a library's structure of the crystal, in space group 129, which a learned potential had relaxed. Their gap began at 2.91 Å. Once relaxed, they were pressed 1.2 Å closer and relaxed again, which led to the same energy, within 0.002 J/m².", "spins": "The calculation has no spin polarisation.", "k_mesh": [13, 13], "values": {"normal_stiffness_GPa_per_nm": 37.8, "breathing_mode_per_cm": 18.7, "breathing_mode_share_of_rigid_motion": 0.98, "shear_stiffness_GPa_per_nm": 19.7, "shear_modes_per_cm": [13.5, 13.5], "gap_between_outermost_nuclei_angstrom": 2.601, "nearest_atoms": "F–Sn", "nearest_distance_angstrom": 3.91, "work_of_separation_J_per_m2": 0.32, "rigid_pull_angstrom_and_J_per_m2": [[-0.3515, 0.039], [-0.1715, 0.0081], [0.0085, 0.0], [0.1885, 0.0074], [0.3685, 0.0244], [0.5485, 0.0469], [0.7285, 0.0718], [0.9085, 0.0972], [1.0885, 0.1216]], "one_layer_as_it_lies_in_the_joint": {"method": "HSE06 plus r²SCAN's spin–orbit shift", "band_gap_eV": 5.1}, "bilayer": {"method": "HSE06 plus r²SCAN's spin–orbit shift", "band_gap_eV": 4.38}}, "structure_before_relaxing": {"lattice_angstrom": [[4.441, 0.0, 0.0], [0.0, 4.441, 0.0], [0.0, 0.0, 34.56]], "symbols": ["Ba", "Ba", "Sn", "F", "F", "F", "F", "F", "F", "Sn", "F", "F", "Ba", "Ba", "Sn", "F", "F", "F", "F", "F", "F", "Sn", "F", "F"], "positions_angstrom": [[0.0, 2.221, 13.141], [2.221, 0.0, 10.163], [2.221, 0.0, 15.826], [0.0, 0.0, 15.203], [0.0, 0.0, 11.652], [2.221, 0.0, 13.724], [2.221, 2.221, 15.203], [2.221, 2.221, 11.652], [0.0, 2.221, 9.58], [0.0, 2.221, 7.478], [2.221, 2.221, 8.101], [0.0, 0.0, 8.101], [0.0, 2.221, 24.397], [2.221, 0.0, 21.419], [2.221, 0.0, 27.082], [0.0, 0.0, 26.459], [0.0, 0.0, 22.908], [2.221, 0.0, 24.98], [2.221, 2.221, 26.459], [2.221, 2.221, 22.908], [0.0, 2.221, 20.836], [0.0, 2.221, 18.734], [2.221, 2.221, 19.357], [0.0, 0.0, 19.357]], "layer": [0, 0, 0, 0, 0, 0, 0, 0, 0, 0, 0, 0, 1, 1, 1, 1, 1, 1, 1, 1, 1, 1, 1, 1]}, "structure": {"lattice_angstrom": [[4.3045, 0.0, 0.0], [0.0, 4.3045, 0.0], [0.0, 0.0, 34.56]], "symbols": ["Ba", "Ba", "Sn", "F", "F", "F", "F", "F", "F", "Sn", "F", "F", "Ba", "Ba", "Sn", "F", "F", "F", "F", "F", "F", "Sn", "F", "F"], "positions_angstrom": [[0.0, 2.152, 13.337], [2.152, 0.0, 10.372], [2.152, 0.0, 15.975], [0.0, 0.0, 15.309], [0.0, 0.0, 11.855], [2.152, 0.0, 13.9], [2.152, 2.152, 15.309], [2.152, 2.152, 11.855], [0.0, 2.152, 9.801], [0.0, 2.152, 7.724], [2.152, 2.152, 8.392], [0.0, 0.0, 8.392], [0.0, 2.152, 24.179], [2.152, 0.0, 21.214], [2.152, 0.0, 26.828], [0.0, 0.0, 26.16], [0.0, 0.0, 22.697], [2.152, 0.0, 24.75], [2.152, 2.152, 26.16], [2.152, 2.152, 22.697], [0.0, 2.152, 20.651], [0.0, 2.152, 18.576], [2.152, 2.152, 19.242], [0.0, 0.0, 19.242]], "layer": [0, 0, 0, 0, 0, 0, 0, 0, 0, 0, 0, 0, 1, 1, 1, 1, 1, 1, 1, 1, 1, 1, 1, 1]}, "run_times": ["r²SCAN+rVV10 relaxation of the lattice in the DFT code, 2 runs (24 atoms): 236 to 237 s each on 16 vCPUs (AMD EPYC).", "r²SCAN+rVV10 relaxation, 3 runs (12 to 24 atoms): 17 to 54 s each on 16 vCPUs (AMD EPYC).", "r²SCAN+rVV10 single points, 16 runs (24 atoms): 19 to 508 s each on 16 vCPUs (AMD EPYC, Intel Xeon).", "r²SCAN+rVV10 band edges, 4 runs (12 to 24 atoms): 9 to 26 s each on 16 vCPUs (AMD EPYC).", "r²SCAN spin–orbit band edges (12 atoms): 70 s on 16 vCPUs (AMD EPYC).", "HSE06 band edges, 2 runs (12 to 24 atoms): 43 to 164 s each on 16 vCPUs (AMD EPYC).", "r²SCAN spin–orbit band edges (24 atoms): 152 s on 60 vCPUs (Intel Xeon)."]}